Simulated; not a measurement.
{"formula": "TlMg4Mn6O15", "space_group": "R32", "property": "band gap", "method": {"name": "HSE06, without phonons or spin–orbit coupling, but for the values that name the coupling", "program": "dft", "known_error": "In our tests on 44 magnetic insulators of 3d metals, HSE06 missed the measured gap, mostly an edge of absorption, by 0.7 eV on average, and was usually too wide."}, "notes": ["HSE06's band edges were sought on its k-mesh, at points where the ground state's bands lie at or near their edges, and where its own levels pointed to a narrower gap. So a place that symmetry doesn't fix is usually taken from those bands, and is only rough.", "That is with the moments along c, and is only an estimate, since a magnet's band edges may be other states in the two methods.", "Coordinates of k are in the reciprocal axes of the conventional cell.", "The remaining notes are on the crystal's structure and ground state.", "r²SCAN+U can choose the wrong magnetic order, or give one to a crystal that really has none."], "structure": {"cell": {"a": 11.757, "c": 7.166}, "sites": [["Tl", "3a", 0, 0, 0], ["Mg", "3b", 0, 0, 0.5], ["Mg", "9e", 0.5013, 0, 0.5], ["Mn", "9e", 0.2526, 0, 0.5], ["Mn", "9e", 0.751, 0, 0.5], ["O", "9d", 0.2669, 0, 0], ["O", "9d", 0.4826, 0, 0], ["O", "9d", 0.7292, 0, 0], ["O", "18f", 0.0883, 0.1808, 0.6393]], "relaxed_in": "r²SCAN+U (U = 1.7 eV on Mn)", "starting_structure": "a guess, made by putting other elements into another crystal's structure, and relaxing or resizing it with learned potentials"}, "values": {"band_gap_eV": 2.28, "gap_type": "direct", "valence_top_at": "near k = (0, 0, 0.72)", "conduction_bottom_at": "near k = (0, 0, 0.72)", "least_direct_gap_eV": 2.28, "band_gap_with_spin_orbit_eV": 2.27, "sizes_of_the_largest_moments_within_atomic_spheres_μB": {"Mn": 3.29}}, "ground_state": {"method": "r²SCAN+U", "program": "dft", "energy_above_hull_meV_per_atom": 0, "band_gap_eV": 1.18, "band_gap_with_spin_orbit_eV": 1.17, "magnetic_order": "ferromagnetic"}, "notes_on_the_results": {"notes": ["Both edges belong to the majority spin.", "The gap with spin–orbit coupling is HSE06's, less the 0.01 eV that the coupling takes from the gap in r²SCAN+U on this structure."]}, "run_times": {"this_property": ["HSE06 single point with band energies (26 atoms, 3×3×3 k-mesh, bands at 6 k-points, spin-polarised): 1.9 min on 16 vCPUs (Intel Xeon)."]}}